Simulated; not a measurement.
{"material": "amorphous As₃₂Sn₇Te₆₁", "family": "infrared chalcogenide glasses", "design": {"base": "Te", "second": "As", "second_percent": 32, "third": "Sn", "third_percent": 7, "fourth": null, "fourth_percent": 0}, "nominal_atomic_percent": {"As": 32.0, "Sn": 7.0, "Te": 61.0}, "method": "One cell of this glass, which learned potentials quenched from the melt and DFT then relaxed. One cell's values scatter about the glass's. The melts were cooled under a load, which was chosen to bring six trial glasses near their measured densities. So fast a quench leaves more disorder than a real glass has, and the composition may really crystallise or unmix. VASP then calculated the cells in r²SCAN+rVV10 at one k-point, without spin. A cell counts as relaxed if no force is over 0.15 eV/Å. A learned potential proposes how the ions follow a strain or a field, and directions in which it slides are pinned. That can leave one cell's modulus a fifth too high. The moduli are Voigt's averages, an upper bound. Neighbours are counted within 0.4 Å of the sum of their covalent radii but not across four-membered rings, and their means are over the atoms. The mean bond length averages each kind of bond's median. The formation energy is from the elements' crystals and molecules, whose runs had their own cutoff and k-meshes, with no correction. The electrons' responses are plain r²SCAN's. The spectrum is of independent electrons on a finer mesh, with the empty bands raised by HSE06's shift. Tauc's line is fitted where α is 100,000 to 400,000 per cm. The index is at 1550 nm, from that spectrum alone. The index leaves out the defects' absorption, below the Tauc gap or under 0.25 eV in r²SCAN. A nearly gapless cell's index can be a fifth from the others'.", "check_against_measurements": {"summary": "Against measurements on chalcogenide films and glasses, this method's mean error, and its root-mean-square error in a change, were: density 3% low and 4% (32 cases, and 1 with no value); Young's modulus 14% low and 20% (32 cases); index 7% high and 11% (18 cases); dielectric constant κ 4% high and 24% (8 cases, and 2 with no value); Tauc gap 22% low and 29% (27 cases). Over amorphous materials of all sorts, they were 1% high and 2% for 50 bond lengths, and 1% high and 13% for 53 coordination numbers. Between like materials the Tauc gap did no better than predicting no change. There were too few cases to judge dielectric constant κ. No formation energy or thermal conductivity was compared.", "properties": {"density": {"bar": "met", "least_change_taken_as_resolved": "10%"}, "Young's modulus": {"bar": "missed, with an error in a change of 20%, against a bar of 13% and 44% for predicting no change", "least_change_taken_as_resolved": "22%"}, "refractive index": {"bar": "missed, with an error in a change of 11%, against a bar of 3.5% and 22% for predicting no change", "least_change_taken_as_resolved": "13%"}, "mean bond length": {"bar": "missed, with an error in a change of 2.7% among films, against a bar of 2% and 22% for predicting no change", "least_change_taken_as_resolved": "4%"}, "mean coordination number": {"bar": "missed, with an error in a change of 13% (15% among films), against a bar of 10% and 69% for predicting no change", "least_change_taken_as_resolved": "17%"}}, "failed": {"Tauc gap, between like materials": "an error in a change of 29%, against a bar of 9% and 24% for predicting no change"}}, "atoms_in_the_cell": {"As": 32, "Sn": 7, "Te": 61}, "density_g_per_cm3": 5.616, "youngs_modulus_gpa": 21.323, "mean_coordination": 2.64, "mean_bond_length_angstrom": 2.75, "formation_energy_ev_per_atom": 0.076, "refractive_index": 4.734, "tauc_gap_ev": 0.521, "bulk_modulus_gpa": 16.751, "shear_modulus_gpa": 8.279, "hse06_gap_between_levels_at_gamma_ev": 0.4, "failures": ["It gave no response to a field. Its gap in r²SCAN is under 0.25 eV, which is too narrow for a finite field."], "structure_from_the_learned_potential": {"cubic_cell_side_angstrom": 14.697, "positions_angstrom": {"As": [[11.465, 10.756, 3.842], [11.629, 5.374, 11.052], [8.284, 8.906, 12.318], [8.149, 2.482, 7.233], [5.588, 10.229, 13.123], [13.107, 3.838, 13.748], [2.466, 12.151, 5.095], [11.39, 12.993, 7.665], [10.994, 6.843, 14.483], [12.134, 0.337, 4.517], [8.87, 11.951, 10.746], [11.569, 11.127, 14.686], [1.347, 2.284, 13.519], [4.847, 0.256, 10.235], [11.425, 0.622, 6.852], [6.147, 4.815, 4.894], [2.018, 11.042, 14.043], [2.736, 10.048, 3.817], [5.633, 2.626, 3.076], [5.176, 9.618, 4.108], [12.415, 3.664, 6.193], [11.349, 9.439, 1.746], [13.853, 2.069, 4.912], [8.323, 10.157, 2.04], [5.043, 0.21, 7.793], [11.047, 8.508, 4.818], [10.84, 4.625, 13.284], [5.927, 10.992, 2.198], [5.53, 4.213, 1.156], [13.518, 3.178, 8.413], [13.741, 0.793, 7.774], [6.702, 7.445, 11.03]], "Sn": [[8.378, 6.844, 7.677], [4.27, 8.992, 7.749], [4.006, 3.977, 11.45], [13.781, 6.133, 2.59], [12.873, 1.544, 12.093], [8.428, 10.562, 6.516], [2.153, 14.009, 10.401]], "Te": [[5.497, 2.878, 7.515], [8.7, 4.455, 5.569], [5.713, 12.537, 9.866], [4.834, 9.152, 0.713], [8.267, 5.408, 10.425], [13.696, 5.958, 5.888], [12.05, 13.176, 1.592], [9.007, 11.839, 0.03], [2.441, 0.182, 7.382], [10.082, 1.576, 3.369], [2.32, 6.697, 3.024], [5.775, 13.94, 4.158], [9.288, 14.534, 11.218], [11.208, 2.961, 9.923], [5.551, 11.269, 6.12], [10.834, 5.82, 2.179], [2.506, 11.221, 8.664], [3.031, 2.289, 3.538], [2.766, 6.46, 13.617], [11.329, 10.986, 10.892], [0.056, 13.367, 2.224], [0.163, 14.675, 14.018], [10.847, 14.633, 13.537], [10.528, 8.271, 11.034], [8.392, 7.534, 14.565], [14.198, 5.356, 11.742], [3.077, 13.496, 13.707], [3.951, 1.987, 13.696], [2.027, 3.241, 7.817], [12.035, 6.903, 8.081], [7.117, 9.372, 9.051], [14.541, 12.193, 4.869], [14.207, 7.285, 14.468], [0.204, 9.775, 8.712], [2.478, 4.528, 5.086], [1.422, 6.028, 8.408], [14.638, 11.661, 12.514], [11.442, 9.515, 7.219], [6.262, 0.479, 1.706], [3.291, 13.222, 2.824], [3.532, 6.955, 9.883], [6.386, 6.227, 2.678], [7.572, 1.781, 13.265], [13.985, 9.159, 1.955], [5.565, 6.376, 6.962], [14.573, 9.074, 11.401], [8.447, 8.178, 4.765], [8.358, 0.45, 5.539], [2.005, 8.398, 5.714], [1.071, 2.094, 10.87], [11.902, 2.047, 1.126], [2.513, 4.68, 1.061], [5.514, 5.834, 13.193], [8.11, 3.718, 0.458], [5.832, 12.794, 13.66], [3.236, 9.848, 12.053], [6.565, 2.547, 10.637], [8.785, 13.138, 8.337], [9.119, 11.986, 3.878], [12.865, 13.901, 9.73], [14.174, 2.975, 2.45]]}}, "structure_relaxed_by_dft": {"cubic_cell_side_angstrom": 14.822, "positions_angstrom": {"As": [[11.482, 10.773, 4.033], [12.033, 5.578, 11.007], [8.227, 9.176, 12.369], [8.333, 2.748, 7.45], [5.549, 10.274, 13.314], [13.246, 4.057, 13.876], [2.387, 12.189, 5.322], [11.468, 13.077, 7.486], [11.156, 7.154, 14.501], [12.275, 0.454, 4.477], [8.978, 12.294, 10.802], [11.592, 11.274, 0.19], [1.137, 2.154, 13.65], [4.661, 0.53, 10.146], [11.635, 0.659, 6.867], [6.485, 4.918, 4.854], [1.846, 11.071, 14.282], [2.603, 10.093, 4.012], [6.107, 2.504, 3.24], [5.099, 9.764, 4.117], [13.011, 3.488, 6.21], [11.255, 9.508, 1.875], [14.313, 1.906, 4.808], [8.286, 10.578, 2.082], [5.227, 0.446, 7.776], [10.847, 8.488, 4.94], [11.019, 4.988, 13.234], [5.768, 11.31, 2.204], [6.045, 4.021, 1.267], [14.232, 2.902, 8.36], [14.085, 0.517, 7.579], [6.646, 7.645, 11.1]], "Sn": [[8.084, 7.2, 7.631], [4.107, 9.007, 7.758], [4.046, 3.847, 11.467], [13.823, 6.217, 2.509], [12.83, 2.035, 12.138], [8.342, 10.768, 6.568], [2.542, 12.885, 10.994]], "Te": [[5.682, 3.09, 7.579], [8.965, 4.803, 5.867], [5.395, 12.848, 10.102], [4.774, 9.284, 0.832], [8.347, 5.817, 10.252], [13.956, 5.901, 5.824], [12.142, 13.197, 1.872], [9.071, 12.184, 0.106], [2.676, 0.26, 7.269], [10.384, 1.943, 3.381], [2.336, 6.66, 2.889], [5.785, 13.962, 4.281], [9.667, 14.819, 11.039], [11.326, 3.16, 10.074], [5.45, 11.349, 6.193], [10.878, 5.79, 1.897], [2.193, 11.14, 8.514], [3.425, 2.403, 3.356], [3.003, 6.608, 13.641], [11.33, 11.166, 11.122], [0.062, 13.601, 2.628], [0.244, 14.654, 14.619], [11.357, 14.781, 13.299], [10.406, 8.504, 11.009], [8.527, 7.842, 14.636], [14.545, 5.385, 11.836], [2.973, 13.535, 14.161], [3.74, 1.948, 13.792], [2.083, 3.152, 7.939], [12.345, 6.57, 8.05], [6.841, 9.611, 9.145], [14.601, 12.223, 5.211], [14.38, 7.575, 14.663], [14.723, 9.678, 8.847], [2.627, 4.536, 4.864], [1.334, 6.014, 8.55], [14.61, 11.76, 12.742], [10.807, 9.07, 7.522], [6.287, 0.319, 1.762], [3.254, 13.301, 3.057], [3.583, 6.94, 9.824], [6.729, 6.213, 2.615], [7.279, 1.398, 13.555], [13.961, 9.323, 2.014], [5.386, 6.384, 6.843], [14.48, 9.173, 11.579], [8.23, 8.484, 4.658], [8.63, 0.853, 5.661], [1.91, 8.306, 5.805], [0.571, 1.305, 11.205], [12.264, 2.005, 1.156], [2.653, 4.758, 0.832], [5.649, 5.69, 13.099], [8.395, 3.457, 0.209], [5.889, 12.767, 13.871], [3.154, 10.129, 12.171], [6.608, 2.349, 10.909], [8.858, 13.348, 8.305], [9.239, 12.196, 4.023], [13.114, 13.7, 9.443], [14.492, 3.063, 2.464]]}}, "run_times": ["melt and quench on a learned NEP in LAMMPS, and an anneal on PET-MAD-S 1.6, 6 runs (100 atoms): 1,003 to 1,765 s each on 4 vCPUs (AMD EPYC).", "r²SCAN+rVV10 relaxation in VASP, 6 runs (100 atoms): 728 to 1,794 s each on 16 vCPUs (AMD EPYC).", "r²SCAN response to a field in VASP, with no result, 3 runs: 73 to 12,685 s each on 16 vCPUs (AMD EPYC, Intel Xeon).", "r²SCAN+rVV10 elastic constants in VASP, 6 runs (100 atoms): 1,165 to 2,576 s each on 16 vCPUs (AMD EPYC).", "HSE06 levels in VASP, 4 runs (100 atoms): 221 to 476 s each on 16 vCPUs (AMD EPYC).", "r²SCAN optical spectrum in VASP, 4 runs (100 atoms): 683 to 1,313 s each on 16 vCPUs (AMD EPYC).", "r²SCAN response to a field in VASP (100 atoms): 1,717 s on 16 vCPUs (Intel Xeon).", "r²SCAN+rVV10 force constants in VASP (100 atoms): 886 s on 16 vCPUs (AMD EPYC)."]}